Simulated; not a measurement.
{"formula": "Ca4LaO(BO3)3", "space_group": "Cm", "property": "piezoelectric response", "method": {"name": "r²SCAN, from the Berry phases and stresses of strained cells, the Born charges and the vibrations at Γ, at 0 K", "program": "dft", "known_error": "In our tests of r²SCAN on three crystals like wurtzite, d₃₃ was 2 to 20% from the measured one, and a soft crystal's coefficients, or those whose electrons' and atoms' parts largely cancel, can be much further off."}, "notes": ["The coefficients are the independent ones of one domain, in Voigt's notation, with x along a and y in the plane of a and b. e is for a held strain, and d for a free crystal.", "The remaining notes are on the crystal's structure and ground state.", "The gap in r²SCAN is typically 20 to 30% too narrow, by our tests."], "caution": "Some of these results are doubtful; see the notes after them.", "values": {"largest_longitudinal_e_C_per_m2": 1.06, "largest_longitudinal_d_pC_per_N": 9.8, "largest_shear_d_pC_per_N": 18.9, "size_of_hydrostatic_d_pC_per_N": 2.9, "largest_longitudinal_g_mV_m_per_N": 81.2, "largest_thickness_coupling_k2_percent": 5.8, "largest_shear_thickness_coupling_k2_percent": 12.3, "largest_clamped_film_e31f_C_per_m2": 0.84, "largest_harvesting_figure_GPa": 5.8, "e_C_per_m2": {"e11": 0.26, "e12": 0.38, "e13": -0.13, "e15": 0.29, "e24": 0.36, "e26": 0.89, "e31": 0.39, "e32": 0.45, "e33": -0.1, "e35": 0.01}, "d_pC_per_N": {"d11": 2.4, "d12": 2.7, "d13": -3.5, "d15": 7.6, "d24": 7.8, "d26": 17.3, "d31": 3.1, "d32": 2.8, "d33": -3.4, "d35": 0.8}, "elastic_constants_GPa": {"C11": 159, "C12": 69.2, "C13": 84.0, "C22": 165, "C23": 67.2, "C33": 160, "C44": 33.0, "C55": 40.3, "C66": 48.8, "C15": -2.1, "C25": 1.0, "C35": 5.6, "C46": 6.3}}, "structure": {"cell": {"a": 8.147, "b": 16.047, "c": 3.628, "beta": 101.4}, "sites": [["Ca", "4b", 0, 0.1144, 0], ["Ca", "4b", 0.1287, 0.3186, 0.3381], ["La", "2a", 0.3532, 0, 0.6652], ["B", "2a", 0.7412, 0, 0.3764], ["B", "4b", 0.3128, 0.1958, 0.7578], ["O", "2a", 0.1734, 0, 0.0818], ["O", "2a", 0.5683, 0, 0.279], ["O", "4b", 0.1601, 0.1687, 0.5588], ["O", "4b", 0.322, 0.2707, 0.9453], ["O", "4b", 0.326, 0.4252, 0.4247], ["O", "4b", 0.4554, 0.1485, 0.7631]], "relaxed_in": "r²SCAN", "starting_structure": "a measured one from the Crystallography Open Database"}, "ground_state": {"method": "r²SCAN", "program": "dft", "energy_above_hull_meV_per_atom": 1, "magnetic_order": "none"}, "notes_on_the_results": {"notes": ["The longitudinal e is largest in size along (x, y, z) = (0.58, 0.76, 0.29), at +1.06 C/m². Of that, −0.20 comes from the electrons with the atoms held, and +1.26 from the atoms' shifts.", "A plate's most nearly longitudinal thickness vibration has a coupling k² of up to 5.8%, with the plate's normal along (x, y, z) = (0.61, 0.73, 0.31). Along it, the static permittivity with the cell held is 12.4, and the stiffness against stretching is 167 GPa. A shear thickness vibration's k² is up to 12.3%, with the normal along b. Its motion is along (x, y, z) = (0.94, 0.00, 0.34), with an e of 0.96 C/m² in size and a stiffness at zero field of 51.0 GPa. The static permittivity along that normal is 14.7.", "In a film that its substrate holds in the plane, the transverse coefficient e₃₁,f, which is the charge on its faces for a stretch in the plane, is up to 0.84 C/m² in size, with the film's normal along (x, y, z) = (0.53, 0.83, 0.18). With that normal, e₃₁,f is −0.84 C/m² for a stretch along (x, y, z) = (0.75, −0.56, 0.35), against −0.65 for one across that. Of the −0.84, +0.28 comes from the electrons with the atoms held, and −1.12 from the atoms' shifts. The harvesting figure e₃₁,f²/ε is up to 5.8 GPa, with the normal along (x, y, z) = (0.56, 0.81, 0.17), where the film's relative permittivity is 13.8.", "In size, the largest longitudinal d is 9.8 pC/N, along (x, y, z) = (0.59, 0.76, 0.28). The largest voltage coefficient g of a plate with electrodes on its faces, which is d over the free crystal's permittivity, both along its normal, is 81.2 mV m/N, along (x, y, z) = (0.68, 0.68, 0.28). The largest shear coefficient of any cut is 18.9 pC/N in size, with the field along b, and the shear in a plane that contains the field. The hydrostatic coefficient, which is the polarisation that an equal pressure on all sides gives, is 2.9 pC/N in size.", "The lowest vibration at Γ, at 23 cm⁻¹, is too near zero to tell whether the crystal would distort."]}, "run_times": {"this_property": ["r²SCAN DFPT Γ-point phonons, permittivity and Born charges with their ground state (18 atoms, 48 k-points, further k-points of its own for the field's response): 48 s on 16 vCPUs (AMD EPYC).", "r²SCAN single point with Berry-phase polarisation, 9 runs (18 atoms, 63 k-points): 39 to 64 s each on 4 vCPUs (AMD EPYC), summing to 7.7 min.", "Together these used 43 vCPU-minutes."]}}